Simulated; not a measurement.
{"formula": "C5H5BF4KNO", "space_group": "Pbcm", "property": "phonon spectrum", "method": {"name": "harmonic phonons by finite displacements in r²SCAN+rVV10", "program": "The DFT code for the forces and phonopy 4.13 for the interpolation, with our own scripts for the force constants and sums", "known_error": "In our tests of r²SCAN on insulators without moments, the highest optical frequency at Γ, without any longitudinal shift, was typically 1.3% from the measured one (91 crystals) and the entropy at 298 K 1.2% (62), with nine in ten within about 6 and 4%, but one soft polar mode was 30% too low."}, "notes": ["The force constants are from frozen waves at 8 distinct wavevectors, on a superlattice that is at least 13 Å across.", "The LO–TO splitting is from Born charges and ε∞ found by perturbation theory with r²SCAN.", "The optical frequencies at Γ are without the shift of the longitudinal modes.", "The sums over the modes are given whether or not the crystal survives to each temperature, and leave out anharmonicity and thermal expansion.", "An instability between the calculated wavevectors could be missed, as could a weak one to a uniform strain.", "The Debye temperature is that of a Debye spectrum with the same mean frequency, and can lie far from the usual one, which rests on the sound waves.", "The dispersion's lines are in the reciprocal axes of the conventional cell, and run from Γ up to the wave that doubles the primitive cell. A point with * is interpolated, which is least sure for the lowest branches, and can make a real mode imaginary. At ζ = 0 the longitudinal modes have their shift for that direction. Only the lowest and the highest modes are listed, and … stands for the rest.", "A negative frequency is an imaginary one.", "Wavevectors q are in the reciprocal axes of the conventional cell.", "The remaining notes are on the crystal's structure and ground state.", "The gap in r²SCAN+rVV10 is typically 20 to 30% too narrow, by our tests."], "caution": "Some of these results are doubtful; see the notes after them.", "values": {"has_imaginary_modes": null, "highest_frequency_cm-1": 3541, "optical_frequencies_at_gamma_cm-1": [21, 26, 26, 33, 38, 45, 55, 56, 56, 56, 57, 57, 62, 63, 66, 69, 78, 80, 80, 86, 88, 91, 91, 97, 107, 107, 108, 110, 115, 116, 124, 124, 124, 127, 129, 131, 135, 136, 136, 142, 144, 144, 148, 153, 155, 166, 170, 170, 170, 181, 181, 209, 214, 221, 222, 233, 234, 235, 236, 236, 240, 281, 282, 283, 284, 285, 286, 287, 288, 320, 321, 322, 322, 416, 417, 420, 421, 422, 423, 425, 427, 478, 487, 488, 490, 506, 507, 507, 508, 551, 552, 557, 558, 558, 562, 589, 594, 595, 597, 607, 608, 614, 616, 616, 618, 650, 654, 658, 668, 694, 703, 704, 704, 723, 728, 729, 730, 734, 740, 777, 778, 871, 875, 876, 876, 893, 896, 899, 902, 925, 930, 935, 936, 954, 956, 959, 960, 966, 974, 975, 981, 1015, 1016, 1018, 1018, 1038, 1040, 1041, 1051, 1053, 1055, 1058, 1067, 1159, 1161, 1163, 1163, 1176, 1176, 1177, 1184, 1269, 1269, 1270, 1276, 1308, 1311, 1313, 1314, 1339, 1341, 1344, 1346, 1436, 1438, 1440, 1445, 1483, 1484, 1485, 1485, 1600, 1600, 1600, 1601, 1623, 1624, 1624, 1624, 1626, 1626, 1658, 1659, 3152, 3153, 3153, 3153, 3156, 3156, 3156, 3156, 3181, 3182, 3182, 3182, 3419, 3420, 3463, 3463, 3463, 3466, 3520, 3537], "highest_longitudinal_frequency_at_gamma_cm-1": 3541, "frequencies_at_zone_boundary_cm-1": {"q = (1/2, 0, 0)": [1, 16, 29, 32, 32, 34, 42, 45, 48, 50, 52, 54, 55, 64, 65, 66, 67, 69, 70, 74, 80, 81, 83, 90, 93, 94, 95, 97, 106, 108, 115, 116, 116, 118, 121, 124, 124, 127, 133, 137, 138, 140, 141, 143, 149, 150, 153, 154, 167, 167, 169, 170, 181, 183, 209, 210, 223, 224, 234, 235, 236, 237, 240, 244, 281, 282, 285, 285, 287, 288, 289, 290, 318, 320, 321, 322, 416, 417, 421, 421, 421, 422, 422, 422, 478, 487, 488, 489, 505, 508, 508, 508, 552, 553, 558, 558, 558, 563, 591, 595, 595, 598, 605, 606, 612, 613, 614, 617, 649, 654, 660, 662, 693, 704, 705, 705, 722, 729, 729, 730, 734, 740, 777, 777, 868, 874, 879, 882, 891, 895, 897, 900, 928, 931, 939, 940, 954, 957, 959, 960, 967, 969, 975, 978, 1018, 1025, 1026, 1028, 1037, 1040, 1042, 1051, 1052, 1054, 1058, 1063, 1164, 1165, 1167, 1168, 1176, 1176, 1177, 1192, 1269, 1270, 1271, 1280, 1308, 1311, 1313, 1314, 1338, 1341, 1344, 1346, 1436, 1436, 1439, 1441, 1483, 1484, 1484, 1485, 1600, 1600, 1600, 1602, 1623, 1624, 1624, 1624, 1626, 1626, 1659, 1660, 3153, 3153, 3153, 3153, 3156, 3156, 3156, 3157, 3181, 3182, 3182, 3182, 3419, 3420, 3463, 3463, 3468, 3469, 3520, 3532], "q = (1/2, 1/2, 0)": [17, 17, 26, 26, 44, 44, 48, 48, 49, 49, 53, 53, 61, 61, 65, 65, 71, 71, 71, 71, 78, 78, 84, 84, 90, 90, 96, 96, 107, 107, 114, 114, 116, 116, 122, 122, 127, 127, 137, 137, 138, 138, 143, 143, 150, 150, 153, 153, 168, 168, 169, 169, 182, 182, 210, 210, 224, 224, 236, 236, 238, 238, 238, 238, 282, 282, 284, 284, 287, 287, 289, 289, 319, 319, 322, 322, 418, 418, 419, 419, 422, 422, 422, 422, 482, 482, 488, 488, 507, 507, 508, 508, 555, 555, 556, 556, 560, 560, 592, 592, 597, 597, 606, 606, 613, 613, 614, 614, 652, 652, 662, 662, 697, 697, 705, 705, 728, 728, 733, 733, 733, 733, 777, 777, 872, 872, 878, 878, 893, 893, 899, 899, 929, 929, 940, 940, 956, 956, 959, 959, 968, 968, 977, 977, 1020, 1020, 1028, 1028, 1041, 1041, 1048, 1048, 1054, 1054, 1058, 1058, 1164, 1164, 1166, 1166, 1176, 1176, 1185, 1185, 1268, 1268, 1276, 1276, 1310, 1310, 1313, 1313, 1340, 1340, 1345, 1345, 1437, 1437, 1439, 1439, 1484, 1484, 1484, 1484, 1600, 1600, 1601, 1601, 1624, 1624, 1624, 1624, 1626, 1626, 1659, 1659, 3153, 3153, 3153, 3153, 3156, 3156, 3156, 3156, 3182, 3182, 3182, 3182, 3420, 3420, 3463, 3463, 3468, 3468, 3528, 3528], "q = (0, 1/2, 0)": [19, 19, 25, 25, 27, 27, 38, 38, 47, 47, 55, 55, 60, 60, 63, 63, 71, 71, 71, 71, 78, 78, 81, 81, 91, 91, 94, 94, 104, 104, 115, 115, 121, 121, 124, 124, 130, 130, 135, 135, 138, 138, 141, 141, 149, 149, 154, 154, 170, 170, 170, 170, 181, 181, 215, 215, 221, 221, 235, 235, 236, 236, 237, 237, 282, 282, 284, 284, 285, 285, 288, 288, 321, 321, 322, 322, 418, 418, 419, 419, 423, 423, 426, 426, 482, 482, 489, 489, 506, 506, 508, 508, 555, 555, 556, 556, 560, 560, 591, 591, 597, 597, 607, 607, 615, 615, 617, 617, 652, 652, 669, 669, 698, 698, 704, 704, 728, 728, 732, 732, 736, 736, 777, 777, 873, 873, 877, 877, 894, 894, 901, 901, 927, 927, 936, 936, 955, 955, 959, 959, 969, 969, 979, 979, 1016, 1016, 1018, 1018, 1040, 1040, 1051, 1051, 1056, 1056, 1062, 1062, 1160, 1160, 1163, 1163, 1178, 1178, 1181, 1181, 1269, 1269, 1275, 1275, 1311, 1311, 1313, 1313, 1340, 1340, 1345, 1345, 1438, 1438, 1445, 1445, 1484, 1484, 1485, 1485, 1600, 1600, 1600, 1600, 1624, 1624, 1624, 1624, 1626, 1626, 1659, 1659, 3153, 3153, 3153, 3153, 3155, 3155, 3156, 3156, 3182, 3182, 3182, 3182, 3420, 3420, 3463, 3463, 3464, 3464, 3539, 3539], "q = (0, 0, 1/2)": [34, 34, 38, 38, 43, 43, 44, 44, 46, 46, 59, 59, 66, 66, 68, 68, 69, 69, 73, 73, 82, 82, 84, 84, 88, 88, 100, 100, 110, 110, 114, 114, 122, 122, 124, 124, 132, 132, 133, 133, 135, 135, 142, 142, 151, 151, 156, 156, 169, 169, 174, 174, 191, 191, 192, 192, 227, 227, 227, 227, 234, 234, 239, 239, 281, 281, 282, 282, 286, 286, 286, 286, 321, 321, 322, 322, 419, 419, 421, 421, 422, 422, 423, 423, 485, 485, 489, 489, 506, 506, 507, 507, 552, 552, 558, 558, 595, 595, 596, 596, 604, 604, 615, 615, 622, 622, 622, 622, 633, 633, 634, 634, 702, 702, 704, 704, 728, 728, 730, 730, 751, 751, 755, 755, 872, 872, 875, 875, 899, 899, 902, 902, 933, 933, 935, 935, 957, 957, 959, 959, 976, 976, 987, 987, 1017, 1017, 1017, 1017, 1038, 1038, 1050, 1050, 1054, 1054, 1055, 1055, 1161, 1161, 1162, 1162, 1176, 1176, 1180, 1180, 1269, 1269, 1272, 1272, 1311, 1311, 1312, 1312, 1341, 1341, 1343, 1343, 1437, 1437, 1442, 1442, 1484, 1484, 1485, 1485, 1599, 1599, 1600, 1600, 1623, 1623, 1624, 1624, 1642, 1642, 1643, 1643, 3152, 3152, 3152, 3152, 3156, 3156, 3156, 3156, 3181, 3181, 3182, 3182, 3435, 3435, 3436, 3436, 3504, 3504, 3505, 3505], "q = (1/2, 0, 1/2)": [34, 34, 40, 40, 46, 46, 46, 46, 53, 53, 56, 56, 66, 66, 68, 68, 70, 70, 74, 74, 78, 78, 85, 85, 85, 85, 104, 104, 108, 108, 112, 112, 123, 123, 128, 128, 132, 132, 134, 134, 143, 143, 144, 144, 152, 152, 153, 153, 165, 165, 166, 166, 194, 194, 194, 194, 226, 226, 228, 228, 235, 235, 238, 238, 282, 282, 282, 282, 289, 289, 290, 290, 319, 319, 321, 321, 418, 418, 420, 420, 420, 420, 422, 422, 484, 484, 488, 488, 506, 506, 507, 507, 552, 552, 558, 558, 596, 596, 596, 596, 608, 608, 609, 609, 613, 613, 620, 620, 633, 633, 634, 634, 703, 703, 705, 705, 728, 728, 730, 730, 751, 751, 755, 755, 870, 870, 873, 873, 898, 898, 898, 898, 937, 937, 938, 938, 957, 957, 958, 958, 975, 975, 981, 981, 1024, 1024, 1026, 1026, 1038, 1038, 1047, 1047, 1052, 1052, 1053, 1053, 1164, 1164, 1165, 1165, 1176, 1176, 1182, 1182, 1270, 1270, 1273, 1273, 1310, 1310, 1312, 1312, 1341, 1341, 1343, 1343, 1436, 1436, 1440, 1440, 1483, 1483, 1485, 1485, 1599, 1599, 1601, 1601, 1623, 1623, 1624, 1624, 1642, 1642, 1643, 1643, 3152, 3152, 3152, 3152, 3156, 3156, 3156, 3156, 3181, 3181, 3182, 3182, 3435, 3435, 3436, 3436, 3503, 3503, 3504, 3504], "q = (0, 1/2, 1/2)": [39, 39, 39, 39, 46, 46, 46, 46, 58, 58, 58, 58, 62, 62, 62, 62, 72, 72, 72, 72, 83, 83, 83, 83, 90, 90, 90, 90, 112, 112, 112, 112, 123, 123, 123, 123, 132, 132, 132, 132, 140, 140, 140, 140, 153, 153, 153, 153, 172, 172, 172, 172, 192, 192, 192, 192, 227, 227, 227, 227, 237, 237, 237, 237, 282, 282, 282, 282, 286, 286, 286, 286, 321, 321, 321, 321, 420, 420, 420, 420, 423, 423, 423, 423, 487, 487, 487, 487, 506, 506, 506, 506, 555, 555, 555, 555, 595, 595, 595, 595, 608, 608, 608, 608, 622, 622, 622, 622, 634, 634, 634, 634, 703, 703, 703, 703, 729, 729, 729, 729, 754, 754, 754, 754, 873, 873, 873, 873, 901, 901, 901, 901, 934, 934, 934, 934, 958, 958, 958, 958, 981, 981, 981, 981, 1017, 1017, 1017, 1017, 1046, 1046, 1046, 1046, 1054, 1054, 1054, 1054, 1161, 1161, 1161, 1161, 1178, 1178, 1178, 1178, 1270, 1270, 1270, 1270, 1311, 1311, 1311, 1311, 1342, 1342, 1342, 1342, 1440, 1440, 1440, 1440, 1484, 1484, 1484, 1484, 1600, 1600, 1600, 1600, 1623, 1623, 1623, 1623, 1643, 1643, 1643, 1643, 3152, 3152, 3152, 3152, 3156, 3156, 3156, 3156, 3182, 3182, 3182, 3182, 3436, 3436, 3436, 3436, 3504, 3504, 3504, 3504], "q = (1/2, 1/2, 1/2)": [40, 40, 40, 40, 48, 48, 48, 48, 56, 56, 56, 56, 68, 68, 68, 68, 73, 73, 73, 73, 79, 79, 79, 79, 91, 91, 91, 91, 111, 111, 111, 111, 127, 127, 127, 127, 133, 133, 133, 133, 143, 143, 143, 143, 152, 152, 152, 152, 166, 166, 166, 166, 194, 194, 194, 194, 227, 227, 227, 227, 237, 237, 237, 237, 282, 282, 282, 282, 289, 289, 289, 289, 320, 320, 320, 320, 419, 419, 419, 419, 421, 421, 421, 421, 486, 486, 486, 486, 507, 507, 507, 507, 555, 555, 555, 555, 596, 596, 596, 596, 608, 608, 608, 608, 616, 616, 616, 616, 634, 634, 634, 634, 704, 704, 704, 704, 729, 729, 729, 729, 754, 754, 754, 754, 871, 871, 871, 871, 898, 898, 898, 898, 937, 937, 937, 937, 958, 958, 958, 958, 977, 977, 977, 977, 1026, 1026, 1026, 1026, 1043, 1043, 1043, 1043, 1053, 1053, 1053, 1053, 1164, 1164, 1164, 1164, 1179, 1179, 1179, 1179, 1272, 1272, 1272, 1272, 1311, 1311, 1311, 1311, 1342, 1342, 1342, 1342, 1438, 1438, 1438, 1438, 1484, 1484, 1484, 1484, 1600, 1600, 1600, 1600, 1623, 1623, 1623, 1623, 1643, 1643, 1643, 1643, 3153, 3153, 3153, 3153, 3156, 3156, 3156, 3156, 3182, 3182, 3182, 3182, 3436, 3436, 3436, 3436, 3503, 3503, 3503, 3503]}, "dispersion_cm-1": {"(ζ, 0, 0)": {"ζ = 0": [0, 0, 0, 21, 26, 26, 33, 38, 45, 55, 56, 56, 56, 57, 57, 62, 63, 66, "…", 3463, 3463, 3463, 3474, 3520, 3537], "ζ = 1/4*": [-2, 19, 20, 28, 31, 37, 37, 41, 43, 53, 53, 54, 57, 57, 60, "…", 3463, 3465, 3472, 3520, 3534], "ζ = 1/2": [1, 17, 29, 32, 32, 34, 42, 45, 48, 50, 52, 54, 55, 64, 65, "…", 3463, 3468, 3469, 3520, 3532]}, "(0, ζ, 0)": {"ζ = 0": [0, 0, 0, 21, 26, 26, 33, 38, 46, 55, 56, 56, 56, 57, 57, 62, 63, 66, 69, "…", 3463, 3463, 3463, 3466, 3537, 3541], "ζ = 1/4*": [10, 14, 22, 25, 28, 29, 30, 41, 41, 49, 51, 56, 58, 61, 62, "…", 3463, 3464, 3465, 3537, 3540], "ζ = 1/2": [19, 19, 25, 25, 27, 27, 38, 38, 47, 47, 55, 55, 60, 60, 63, 63, 71, 71, 71, 71, 79, 79, 81, 81, 91, 91, 94, 94, 104, 104, "…", 3182, 3182, 3420, 3420, 3463, 3463, 3464, 3464, 3539, 3539]}, "(0, 0, ζ)": {"ζ = 0": [0, 0, 0, 21, 26, 26, 33, 38, 45, 55, 56, 56, 57, 57, 57, 62, 63, "…", 3463, 3463, 3466, 3478, 3520, 3537], "ζ = 1/4*": [13, 20, 31, 33, 35, 42, 44, 46, 52, 54, 55, 56, 60, 60, 60, 64, "…", 3451, 3482, 3490, 3516, 3526], "ζ = 1/2": [34, 34, 38, 38, 43, 43, 44, 44, 46, 46, 59, 59, 66, 66, 68, 68, 69, 69, 73, 73, 82, 82, 84, 84, 88, 88, 100, 100, 110, 110, "…", 3182, 3182, 3435, 3435, 3436, 3436, 3504, 3504, 3505, 3505]}}, "density_of_states": {"bin_width_cm-1": 200, "percent_of_modes": [25, 10, 12, 10, 9, 9, 6, 5, 5, 0, 0, 0, 0, 0, 0, 6, 0, 4]}, "mean_frequency_cm-1": 891, "mean_frequency_by_element_cm-1": {"K": 139, "B": 876, "C": 866, "O": 338, "N": 698, "H": 1666, "F": 330}, "debye_temperature_of_the_mean_frequency_K": 1708, "widest_gap_cm-1": 1492, "branch_groups": [{"branches": 64, "range_cm-1": [0, 244], "kinetic_energy_percent": {"F": 34, "C": 19, "K": 19, "O": 17}}, {"branches": 8, "range_cm-1": [281, 290], "kinetic_energy_percent": {"F": 63, "C": 26}}, {"branches": 4, "range_cm-1": [318, 324], "kinetic_energy_percent": {"F": 70, "C": 22}}, {"branches": 8, "range_cm-1": [416, 427], "kinetic_energy_percent": {"F": 54, "C": 29}}, {"branches": 4, "range_cm-1": [478, 490], "kinetic_energy_percent": {"C": 43, "N": 23, "F": 20, "H": 12}}, {"branches": 4, "range_cm-1": [505, 508], "kinetic_energy_percent": {"F": 75, "C": 11}}, {"branches": 20, "range_cm-1": [551, 670], "kinetic_energy_percent": {"H": 41, "C": 28, "F": 24}}, {"branches": 4, "range_cm-1": [693, 706], "kinetic_energy_percent": {"N": 31, "F": 30, "C": 23, "H": 15}}, {"branches": 8, "range_cm-1": [722, 778], "kinetic_energy_percent": {"H": 60, "C": 25, "N": 12}}, {"branches": 8, "range_cm-1": [868, 902], "kinetic_energy_percent": {"C": 40, "H": 29, "F": 16}}, {"branches": 4, "range_cm-1": [925, 940], "kinetic_energy_percent": {"H": 64, "C": 24}}, {"branches": 8, "range_cm-1": [954, 992], "kinetic_energy_percent": {"H": 39, "B": 33, "C": 20}}, {"branches": 4, "range_cm-1": [1015, 1029], "kinetic_energy_percent": {"C": 42, "B": 32, "H": 14}}, {"branches": 8, "range_cm-1": [1037, 1068], "kinetic_energy_percent": {"C": 40, "B": 39, "F": 10}}, {"branches": 4, "range_cm-1": [1159, 1168], "kinetic_energy_percent": {"H": 39, "C": 31, "B": 20}}, {"branches": 4, "range_cm-1": [1176, 1192], "kinetic_energy_percent": {"H": 44, "C": 40}}, {"branches": 4, "range_cm-1": [1268, 1283], "kinetic_energy_percent": {"C": 59, "H": 22}}, {"branches": 4, "range_cm-1": [1308, 1314], "kinetic_energy_percent": {"C": 56, "H": 28, "N": 15}}, {"branches": 4, "range_cm-1": [1338, 1346], "kinetic_energy_percent": {"C": 44, "H": 43, "N": 12}}, {"branches": 4, "range_cm-1": [1436, 1446], "kinetic_energy_percent": {"C": 54, "H": 29, "N": 15}}, {"branches": 4, "range_cm-1": [1483, 1485], "kinetic_energy_percent": {"C": 54, "H": 36}}, {"branches": 4, "range_cm-1": [1599, 1602], "kinetic_energy_percent": {"C": 80, "H": 13}}, {"branches": 8, "range_cm-1": [1623, 1660], "kinetic_energy_percent": {"H": 51, "C": 43}}, {"branches": 8, "range_cm-1": [3152, 3157], "kinetic_energy_percent": {"H": 92}}, {"branches": 4, "range_cm-1": [3181, 3182], "kinetic_energy_percent": {"H": 92}}, {"branches": 8, "range_cm-1": [3419, 3541], "kinetic_energy_percent": {"H": 94}}], "zero_point_energy_meV_per_atom": 165.6, "vibrational_free_energy_meV_per_atom": {"50 K": 165, "100 K": 163, "200 K": 154, "298 K": 141, "600 K": 75, "1000 K": -54}, "vibrational_entropy_J_per_K_mol_atoms": {"50 K": 2.3, "100 K": 5.6, "200 K": 11.0, "298 K": 15.4, "600 K": 26.0, "1000 K": 35.9}, "isochoric_heat_capacity_J_per_K_mol_atoms": {"50 K": 3.5, "100 K": 6.2, "200 K": 9.6, "298 K": 12.3, "600 K": 17.8, "1000 K": 20.9}, "isochoric_specific_heat_at_298_K_J_per_g_K": 1.01, "mean_on_site_force_constant_N_per_m": {"K": 52, "B": 555, "C": 781, "O": 536, "N": 607, "H": 242, "F": 212}, "rms_displacement_along_one_axis_at_298_K_Å": null, "rms_displacement_along_one_axis_at_0_K_Å": null, "rms_displacement_by_axis_at_298_K_Å": null}, "structure": {"cell": {"a": 8.5, "b": 13.686, "c": 6.859}, "sites": [["K", "4d", 0.027, 0.19, 0.25], ["B", "4d", 0.1729, 0.425, 0.25], ["C", "4d", 0.3165, 0.9701, 0.25], ["C", "4d", 0.3592, 0.4469, 0.25], ["C", "4d", 0.4231, 0.5408, 0.25], ["C", "4d", 0.4152, 0.0502, 0.25], ["C", "4d", 0.4662, 0.3697, 0.25], ["O", "4c", 0.7963, 0.25, 0], ["N", "4d", 0.3771, 0.8799, 0.25], ["H", "4d", 0.1893, 0.978, 0.25], ["H", "4d", 0.3487, 0.6053, 0.25], ["H", "4d", 0.4243, 0.2948, 0.25], ["H", "8e", 0.2717, 0.7096, 0.5818], ["F", "4d", 0.0836, 0.5112, 0.25], ["F", "4d", 0.3503, 0.1403, 0.25], ["F", "8e", 0.1297, 0.1323, 0.5851]], "relaxed_in": "r²SCAN+rVV10", "starting_structure": "a measured one from the Crystallography Open Database"}, "ground_state": {"method": "r²SCAN+rVV10", "program": "dft", "energy_above_hull_meV_per_atom": 268, "magnetic_order": "none"}, "notes_on_the_results": {"notes": ["The mode of 1 cm⁻¹ at q = (1/2, 0, 0) is within the calculation's noise of zero, and so might be imaginary.", "The zone's boundary is listed only where a wave doubles the cell. The softest mode there has 62% of its kinetic energy on F and 18% on K, and moves the atoms mostly along c. F moves furthest.", "A mode at Γ or on the zone's boundary is too soft, beside the calculation's noise, to be sure of its frequency or that it's real, so the displacements are unsettled and may be far off, and the sums at 50 to 200 K are less sure than the rest."]}, "run_times": {"this_property": ["r²SCAN+rVV10 single point, 282 runs: from 14 s (72 atoms, 32 k-points) to 2.2 min (144 atoms, 16 k-points) on 16 vCPUs, summing to 3.9 h.", "r²SCAN DFPT permittivity and Born charges with their ground state (72 atoms, 18 k-points, further k-points of its own for the field's response): 22 s on 16 vCPUs (AMD EPYC).", "phonopy, phonon spectrum and thermal properties from given force constants (72 atoms): 25 s on 4 vCPUs (AMD EPYC).", "phonopy, phonon density of states from given force constants (72 atoms): 8 s on 4 vCPUs (AMD EPYC).", "phonopy, phonon dispersion from given force constants (72 atoms): 5 s on 4 vCPUs (AMD EPYC).", "Together these used 62 vCPU-hours."]}}